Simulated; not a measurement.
{"formula": "LiAuGa2S4", "space_group": "I-4", "property": "refractive index and optical absorption", "method": {"name": "r²SCAN by independent particles, moved to HSE06's gap, without excitons, local fields, phonons or spin–orbit coupling", "program": "dft", "known_error": "In our tests on 54 crystals with direct gaps over 1.2 eV, it missed the refractive index measured below the gap by 3% on average, while Abbe numbers were about a quarter too high, and absorption near the edge was often only half the measured."}, "notes": ["The onsets share the error of HSE06's gap. In our tests on 150 semiconductors to which it gave 1 to 4 eV, HSE06 missed the measured gap by 0.3 eV on average, and was up to about 1 eV too narrow in ionic ones.", "The remaining notes are on the crystal's structure and ground state.", "The gap in r²SCAN is typically 20 to 30% too narrow, by our tests.", "With spin–orbit coupling a gap in r²SCAN is usually too narrow, so it needn't be nearer the real one than the gap without."], "caution": "Some of these results are doubtful; see the notes after them.", "values": {"refractive_index_at_long_wavelengths": 2.43, "electronic_permittivity": 5.92, "refractive_index_at_589_nm": 2.6, "refractive_index_at_589_nm_by_polarisation": {"across c": 2.62, "along c": 2.56}, "birefringence_at_long_wavelengths": 0.047, "birefringence_at_589_nm": 0.057, "abbe_number": null, "onset_of_direct_absorption_at_1_per_μm_eV": 2.6, "onset_above_band_gap_eV": 0.07, "onset_of_direct_absorption_at_10_per_μm_eV": 3.57, "direct_absorption_at_589_nm_per_μm": 0, "efficiency_of_an_ideal_solar_cell_0.5_μm_thick_by_direct_absorption_percent": 10.2}, "structure": {"cell": {"a": 5.608, "c": 10.437}, "sites": [["Li", "2a", 0, 0, 0], ["Au", "2c", 0, 0.5, 0.25], ["Ga", "2b", 0, 0, 0.5], ["Ga", "2d", 0, 0.5, 0.75], ["S", "8g", 0.2225, 0.2563, 0.6215]], "relaxed_in": "r²SCAN", "starting_structure": "a calculated one from the Open Quantum Materials Database"}, "ground_state": {"method": "r²SCAN", "program": "dft", "energy_above_hull_meV_per_atom": 46, "magnetic_order": "none"}, "notes_on_the_results": {"notes": ["Every transition is moved up by 0.65 eV, which makes the least direct gap 2.56 eV, as in HSE06. The band gap in HSE06 is 2.53 eV, and without phonons nothing is absorbed between the two.", "The transition across r²SCAN's least direct gap, at Γ, is allowed: its Kane energy 2|p|²/m is 1.79 eV, as a mean over polarisations (0.00 across c and 5.4 along c). Another strong transition lies only 0.04 eV higher, and isn't counted.", "The polarisations' onsets lie close together: their spread, from where one reaches 1 per μm to where all do, is 0.04 eV.", "Up to 10 eV, the mean ε₂, smoothed by 0.1 eV, has peaks of 5.7 at 3.9 eV, 6.1 at 5.0 eV and 8.7 at 7.5 eV.", "The mean index rises by 0.2004 from 656 to 486 nm, for an Abbe number of 8.0, which doesn't count, since the crystal absorbs at or near those wavelengths.", "Sunlight (AM1.5G) offers 5.8 mA/cm² above the band gap of 2.53 eV, of which a film 500 nm thick on a mirror, with no reflection at its front, absorbs 5.0. With only the radiative loss of a perfect absorber with that gap, a film's efficiency would be 10.2%.", "Spin–orbit coupling, which is left out, narrows the least direct gap by 0.09 eV, and may move the onsets by as much."]}, "run_times": {"this_property": ["HSE06 single point with band energies (8 atoms, 4×4×4 k-mesh, bands at 1 k-point): 19 s on 16 vCPUs (Intel Xeon).", "r²SCAN single point with independent-particle optics (8 atoms, 5×5×5 k-mesh, 68 bands, k·p interpolation between the k-points): 44 s on 4 vCPUs (Intel Xeon).", "r²SCAN single point with independent-particle optics (8 atoms, 5×5×5 k-mesh, 1 k-point for the optics, 14 empty bands): 23 s on 4 vCPUs (Intel Xeon).", "Together these used 9.5 vCPU-minutes."]}}